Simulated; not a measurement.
{"formula": "Ca4YSe5", "space_group": "I4/m", "property": "electric field gradients and quadrupole couplings", "method": {"name": "r²SCAN+rVV10", "program": "dft", "known_error": "In our tests on 74 crystals, 83 quadrupole couplings of various elements lay typically 10% from the measured ones, and within 25% four times in five, though small ones can be far off."}, "notes": ["The gradients are for atoms at rest. Vzz is the tensor's principal value of largest size. A coupling is the size of eQVzz/h, for the isotope's tabulated quadrupole moment Q (Stone, IAEA, INDC(NDS)-0833, 2021). A site's number counts its element's sites in the structure's order."], "caution": "Some of these results are doubtful; see the notes after them.", "values": {"sites": {"Ca": {"Vzz_1e21_V_per_m2": 0.35, "asymmetry": 0.67, "Vzz_axis": "at right angles to c (towards a neighbouring Se)", "isotope": "43Ca", "quadrupole_coupling_size_MHz": 0.342, "highest_NQR_line_MHz": 0.07}, "Y": {"Vzz_1e21_V_per_m2": 2.08, "asymmetry": 0.0}, "Se1": {"Vzz_1e21_V_per_m2": 3.56, "asymmetry": 0.0}, "Se2": {"Vzz_1e21_V_per_m2": 1.83, "asymmetry": 0.2}}}, "structure": {"cell": {"a": 9.261, "c": 5.849}, "sites": [["Ca", "8h", 0.1994, 0.4012, 0], ["Y", "2a", 0, 0, 0], ["Se", "2b", 0, 0, 0.5], ["Se", "8h", 0.099, 0.704, 0]], "relaxed_in": "r²SCAN+rVV10", "starting_structure": "a calculated one from the Alexandria database"}, "ground_state": {"method": "r²SCAN+rVV10", "program": "dft", "energy_above_hull_meV_per_atom": 16, "magnetic_order": "none"}, "notes_on_the_results": {"notes": ["At Y, Se1 and Se2, a coarser mesh of k-points may change the gradient by up to a quarter, or by 0.04 × 10²¹ V/m² where it is small.", "The remaining notes are on the crystal's structure and ground state.", "Another structure of this formula, one from Alexandria in space group I4/mmm, lies 7 meV per atom below the crystal."]}, "run_times": {"this_property": ["r²SCAN+rVV10 single point with electric field gradients, 2 runs (10 atoms): 19 s (768 k-points) and 50 s (2,048 k-points) on 16 vCPUs (Intel Xeon)."]}}